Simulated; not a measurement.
{"formula": "Mg2SnSiP4", "space_group": "I-4", "property": "point defect", "of": {"defect": "Si vacancy"}, "method": {"name": "r²SCAN supercell at one k-point, searched from several starting structures in PBEsol, corrected for its size, and set against HSE06's band edges", "program": "VASP 6.6.1, with our DFT code for the band edges and the permittivity, and pydefect 0.10.1 for the correction", "known_error": "This sort of defect wasn't checked systematically, but donors' levels deeper than 0.1 eV were 0.4 eV from measured ones on average, and anion vacancies' 0.6 eV; formation energies were 0.5 eV off for Schottky and Frenkel pairs, nearly all in halides, and a like calculation of neutral oxygen vacancies was 0.8 eV off."}, "notes": ["Charges from +4 to −4 were calculated, in a supercell of 48 atoms whose images lie 10.7 Å apart. There, at one mean-value k-point, away from Γ, VASP relaxed 55 defect structures with PBEsol, and then, with r²SCAN, the best at each charge that the defect held. A relaxation stops, often at its first step in the second functional, once it is predicted to gain under 4 meV more in the first or 8 meV in the second, and that gain is counted. One that runs out of steps may have up to 50 meV left. The size correction (after Kumagai and Oba) uses a static permittivity of 10.3 to 10.9 by axis.", "At a charge of −2 or above, the vacancy's holes can bond the anions around it in many ways. So further starting structures brought those anions together, or moved one towards the empty site. The most promising new structures, if any, were also relaxed in r²SCAN, and count where it finds them clearly lower. A still lower one isn't ruled out.", "The remaining notes are on the crystal's structure and ground state.", "The gap in r²SCAN is typically 20 to 30% too narrow, by our tests."], "caution": "Some of these results are doubtful; see the notes after them.", "structure": {"cell": {"a": 5.8, "c": 10.888}, "sites": [["Mg", "2a", 0, 0, 0], ["Mg", "2c", 0, 0.5, 0.25], ["Sn", "2b", 0, 0, 0.5], ["Si", "2d", 0, 0.5, 0.75], ["P", "8g", 0.2287, 0.273, 0.8661]], "relaxed_in": "r²SCAN", "starting_structure": "a calculated one from the Open Quantum Materials Database"}, "values": {"host_band_gap_eV": 2.34, "stable_charges": [2, 1, 0, -2], "transition_levels": [{"charges": "+2/+1", "above_valence_band_eV": 0.46, "below_conduction_band_eV": 1.88}, {"charges": "+1/0", "above_valence_band_eV": 0.7, "below_conduction_band_eV": 1.64}, {"charges": "0/-2", "above_valence_band_eV": 1.92, "below_conduction_band_eV": 0.43}], "formation_energy_with_fermi_level_at_valence_band_top_eV": {"+4": 1.65, "+3": 1.02, "+2": 0.74, "+1": 1.2, "0": 1.91, "-1": 4.21, "-2": 5.74, "-3": 8.71}, "formation_energy_with_fermi_level_in_mid_gap_eV": 1.91, "growth_for_these_energies": {"favours_the_defect": "most", "chemical_potentials_from_elements_at_0_K_eV": {"Si": -0.48}, "in_equilibrium_with": ["solid MgSiP₂ from the Materials Project", "solid Mg₃P₂ from the Materials Project", "solid MgP₄ from the Materials Project"]}, "opposite_growth": {"chemical_potentials_from_elements_at_0_K_eV": {"Si": -0.45}, "in_equilibrium_with": ["elemental Sn", "solid MgSiP₂ from the Materials Project", "solid MgSnP₂ from the Materials Project"], "adds_to_formation_energy_eV": 0.04}, "unpaired_electrons": {"+2": 0, "+1": 1, "0": 0, "-2": 0}, "capture_of_a_carrier": {"charge_before": -2, "captures": "hole", "zero_phonon_line_eV": 1.53, "relaxation_energy_eV": 0.44, "mean_phonon_energy_meV": 16, "huang_rhys_factor": 28.5, "classical_barrier_to_nonradiative_capture_eV": 0.66, "emission_peak_if_radiative_eV": 1.09, "emission_width_at_300_K_eV": 0.36}}, "ground_state": {"method": "r²SCAN", "program": "our DFT code", "energy_above_hull_meV_per_atom": 4, "magnetic_order": "none"}, "notes_on_the_results": {"notes": ["Aligned by the mean electrostatic potential, HSE06's valence-band top lies 0.29 eV below r²SCAN's, and its conduction-band bottom 0.08 eV above r²SCAN's, whose gap is 1.97 eV with the supercell's settings. These values leave out spin–orbit coupling, which hardly changes the ground state's gap. Unless it is said below, a deep level stays put while those edges move, so its depth changes by that edge's shift.", "The level (0/−2) takes more than one electron at once (negative U), and there the charge −1 lies 0.39 eV higher.", "At a charge of −2, one P atom nearby moves 1.7 Å towards the site, and then has 2 P at 2.19 Å, while one other P atom moves 1.6 Å towards the site, and 4 atoms have between them formed 3 P–P bonds of 2.19 Å. At a charge of 0, one P atom nearby moves 2.3 Å, into the empty site, and then has 3 P at 2.21 to 2.24 Å. At a charge of +1, with one unpaired electron and 59% of the atoms' spin on one Sn and two P, one P atom nearby moves 2.3 Å, into the empty site, and then has 3 P at 2.20 Å. At a charge of +2, one P atom nearby moves 2.2 Å, into the empty site, and then has 3 P at 2.21 Å.", "These energies put the crystal 4 meV per atom above its competing phases of other formulas, which is within the functional's error, so it is taken as level with them, which narrows the chemical potentials' range or fixes them.", "At a charge of −2 the defect can capture a hole from the valence-band top, which frees 1.53 eV. The atoms then move, by 7.4 amu^½ Å in mass-weighted distance, and give 0.44 eV to phonons, so the emission peaks at 1.09 eV. Of that relaxation, 0.05 eV is the correction for the cell's size, mostly for the ions' polarisation beyond it. The motion and its forces are only those within the cell. By the forces that set off that motion, the phonons' mean energy is 16 meV, and so the Huang–Rhys factor is 29. That makes the band 0.20 eV wide at half its height in the cold, and 0.36 eV at 300 K. The two states' parabolas cross 0.66 eV up, which is the classical barrier to capture without light. Any error in HSE06's gap passes into these energies. This capture is at the level (−1/−2), 1.53 eV above the valence-band top and 0.81 eV below the conduction-band bottom. That isn't among the levels above, since the state at a charge of −1 misses being stable by 0.39 eV where it comes nearest. In that state, with one unpaired electron and 70% of the atoms' spin on two P and one Sn, one P atom nearby moves 2.2 Å, into the empty site, and then has 2 P at 2.16 Å, while one other P atom moves 1.3 Å towards the site, and 4 atoms have between them formed 3 P–P bonds of 2.16 to 2.21 Å. Stiff modes rule the phonons' mean energy, so the Huang–Rhys factor is a lower bound. In our tests in GaN, this method's emission peaks were 0.15 to 0.9 eV too low.", "With the Fermi level at the valence-band top, the formation energy is 11.96 eV at a charge of −4. By these runs that charge is never stable, and in a larger cell the defect may not keep it.", "At a charge of −3, where it isn't stable, the last carriers may be the band's own, which only so small a cell holds near the defect. The size correction reaches 1.9 eV, so the energy at a charge of +4 and −3 is less sure. At a charge of 0, +1 and +2 it has in effect become P on Si's site beside a vacancy of P. No barrier to that change was calculated, so a plain vacancy may persist, with other levels. Only the nearest neighbours are listed, so longer bonds may be left out."]}, "run_times": {"this_property": ["Our DFT code, r²SCAN single point (8 atoms, 4×4×4 k-mesh): 6 s on 4 vCPUs (AMD EPYC).", "Our DFT code, HSE06 single point with band energies (8 atoms, 4×4×4 k-mesh, bands at 2 k-points): 41 s on 16 vCPUs (AMD EPYC).", "Our DFT code, r²SCAN single point with band energies (8 atoms, 5×5×5 k-mesh, bands at 4 k-points): 9 s on 4 vCPUs (AMD EPYC).", "Our DFT code, r²SCAN DFPT Γ-point phonons, permittivity and Born charges with their ground state (8 atoms, 75 k-points, further k-points of its own for the field's response): 23 s on 16 vCPUs (AMD EPYC).", "pydefect, finite-size charge corrections, 64 runs: 2 to 4 s each on 4 vCPUs, summing to 2.4 min.", "Its runs, timed or not, include those on the perfect crystal, and any on an element, but not those behind its hull of competing phases."]}}